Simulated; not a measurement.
{"material": "amorphous SiO₂/largely crystalline HfO₂ with an oxide layer of 50% Cs and 50% Nb", "family": "dipole layers between amorphous silica and largely crystalline hafnia", "design": {"dopant": "Cs", "codopant": "Nb", "share": 50}, "added_cations_1e14_per_cm2": {"Cs": 3.63, "Nb": 3.63}, "method": "Learned potentials made this structure. NEP89 quenched the two films, and PET-MAD relaxed them, and then, with every mass set to 25 u, melted the middle of the stack at 5000 K, held it at 3200 K for 4.5 ps, cooled it to 1400 K in 9 ps and then to 100 K, and relaxed it. r²SCAN at 500 eV (PAW, Γ point, dipole correction) then relaxed it for up to 12 steps, towards 0.12 eV/Å. Atoms tagged 0 stayed where the potentials put them, and those tagged 2 moved as one body. The undoped stacks' and crystalline oxides' values were calculated beforehand in the DFT code, with the same PAW files. A threshold shift is the vacuum step of a blank, which is the same stack with a layer of HfO₂, less this stack's.", "check_against_measurements": "This method missed its check: for six elements, differences between mean shifts were 0.32 V off, where 0.25 was allowed and predicting no change gives 0.44. That supports a large change's direction, and not its size. The other quantities are unchecked. No measured shift was compared for Cs. No measured shift was compared for Nb.", "limits": "There is no silicon channel, gate metal or fixed charge, and the layer was put at the interface by hand. The potentials have no explicit long-range electrostatics. PET-MAD's energies favour large dipoles more than r²SCAN's do, so it probably exaggerates differences between layers. The slab's free faces can set its gap. The melt's height is fixed by an assumed volume for each oxide, which the added thickness mostly repeats.", "note": "This is one small glass. Its step scatters from glass to glass by 0.6 to 1.2 V, depending on the layer, so only the mean of many is a prediction. A state's shares are as the DFT code divides it among the atoms, and another division would give other shares.", "zero_of_the_shifts": "The blank only adds HfO₂ to HfO₂, which should shift nothing, yet its vacuum step lies 0.26 ± 0.05 V from that of the stack with no layer, for an unknown cause. So the zero of these shifts is unsure by about that much, and those from the blank were mostly more negative than the measured ones.", "threshold_shift_of_all_cells_V": {"mean": -1.12, "standard_error": 0.103, "cells": 126, "mean_from_the_stack_with_no_layer": -0.86}, "r2SCAN": {"vacuum_step_hafnia_less_silica_eV": 0.061, "slab_gap_eV": 2.98, "highest_filled_state_shares": {"O": 0.94, "Si": 0.0, "Hf": 0.05, "Nb": 0.0, "Cs": 0.01}, "lowest_empty_state_shares": {"O": 0.32, "Si": 0.01, "Hf": 0.03, "Nb": 0.64, "Cs": 0.0}, "threshold_shift_V": -1.029, "largest_force_left_eV_per_angstrom": 0.081, "dopants": {"Cs": {"effective_coordination_number": 7.04, "oxygen_bond_angstrom": 3.081, "share_of_its_oxygens_on_Si": 0.29, "share_of_its_oxygens_on_Hf": 0.67}, "Nb": {"effective_coordination_number": 4.92, "oxygen_bond_angstrom": 1.929, "share_of_its_oxygens_on_Si": 0.17, "share_of_its_oxygens_on_Hf": 0.72}}, "Si_O_Si_bridges": 46, "oxygens_on_one_Si": 4, "O_O_bonds": 0}, "structure_from_the_learned_potentials": {"cell_angstrom": [10.5, 10.5, 30.0], "elements": "O O O Si O O Si O O Si Si Si O O Si Si O Si O Si O Si Si Si O O Si O Si O O O Si Si O O Si O O Si O O Si O O O O O O O O O O Si O Si Si O O Si O O O O O O O O Si O O O O Hf Hf O O O O O O O O Hf Hf O O Hf O O O Hf O O O O Hf Hf O O O O Hf O Hf O O O Hf O Hf Hf O O O O O Hf Hf Hf O O O Hf Hf O O Hf O Hf O O O Hf O Hf O O O O Hf O Hf O O Nb Nb O Nb O O O O Nb O O O O Cs O Cs Cs O Cs", "tags": "01101111001111000100001000001101110101111011110100001100111001111000101021211221222121121211111111222211122221221211122112212211122222112112221111111111111111111111", "positions_angstrom": [[9.99, 1.163, 5.272], [6.551, 1.641, 10.662], [5.91, 6.795, 14.536], [6.334, 0.602, 7.062], [10.281, 8.57, 9.226], [8.013, 5.008, 13.977], [8.476, 3.528, 13.566], [0.588, 10.238, 11.083], [8.33, 4.993, 7.765], [7.31, 4.896, 9.029], [1.038, 2.936, 8.759], [4.418, 9.27, 11.239], [8.551, 10.479, 10.403], [0.206, 3.751, 9.903], [10.016, 8.405, 7.653], [2.273, 7.023, 6.882], [2.165, 5.665, 5.984], [8.189, 6.854, 11.142], [5.89, 4.426, 8.348], [10.462, 2.546, 6.061], [2.137, 4.033, 8.054], [7.879, 7.685, 5.839], [4.44, 5.012, 11.364], [8.198, 4.75, 6.148], [9.816, 9.944, 7.152], [5.176, 10.099, 6.51], [4.969, 8.501, 6.732], [7.59, 0.715, 6.044], [6.081, 2.569, 11.901], [7.368, 6.365, 9.784], [8.616, 7.689, 7.276], [4.684, 2.009, 12.527], [9.446, 4.158, 10.84], [9.766, 9.407, 10.508], [2.608, 6.528, 8.407], [8.069, 3.84, 10.022], [9.007, 10.452, 5.827], [3.202, 4.032, 11.773], [4.436, 5.791, 9.951], [6.977, 0.209, 10.037], [1.975, 1.769, 12.16], [3.49, 7.952, 6.288], [5.597, 7.196, 13.017], [9.073, 8.225, 11.386], [9.483, 3.388, 12.268], [2.95, 2.89, 14.308], [8.546, 9.016, 5.075], [9.359, 5.727, 11.272], [6.987, 0.029, 8.427], [0.841, 7.789, 6.931], [8.214, 6.169, 5.305], [1.482, 3.083, 5.701], [4.843, 8.65, 12.713], [3.202, 2.702, 12.749], [6.249, 7.796, 5.994], [5.566, 3.624, 6.949], [3.946, 7.155, 9.202], [6.986, 7.078, 12.195], [1.765, 1.655, 9.528], [2.477, 4.132, 6.469], [10.492, 2.224, 7.644], [7.186, 2.596, 13.102], [5.869, 9.681, 10.635], [3.314, 10.463, 11.086], [5.773, 4.074, 11.366], [5.664, 2.043, 7.262], [4.088, 3.887, 6.321], [4.992, 8.235, 8.321], [1.897, 0.754, 10.882], [6.736, 4.058, 5.901], [3.61, 8.116, 10.446], [9.41, 3.754, 5.718], [3.522, 0.424, 22.911], [0.845, 2.362, 19.315], [2.11, 5.68, 23.396], [10.25, 3.851, 18.232], [2.529, 3.342, 18.904], [8.73, 2.182, 24.876], [8.732, 9.178, 24.877], [6.1, 7.482, 19.934], [0.994, 0.431, 23.111], [6.246, 3.932, 23.111], [0.673, 9.182, 24.923], [6.476, 7.997, 17.972], [10.026, 0.43, 24.503], [6.538, 9.935, 18.412], [2.299, 5.633, 21.213], [2.111, 9.18, 23.396], [7.44, 5.654, 21.396], [8.731, 5.682, 24.878], [8.533, 0.649, 19.583], [8.422, 3.906, 20.796], [9.84, 5.873, 20.432], [9.306, 2.817, 14.811], [10.068, 2.831, 20.699], [4.602, 1.9, 20.541], [4.381, 7.926, 20.876], [6.454, 0.75, 19.927], [8.774, 7.425, 22.918], [3.48, 9.178, 24.869], [8.774, 0.426, 22.92], [0.672, 2.182, 24.924], [9.614, 10.479, 20.977], [2.36, 9.029, 21.318], [9.567, 5.845, 18.404], [6.246, 0.433, 23.11], [3.521, 3.928, 22.913], [0.993, 3.93, 23.108], [4.774, 7.43, 24.498], [3.175, 7.557, 19.444], [7.362, 9.182, 23.404], [2.109, 2.182, 23.395], [7.333, 2.282, 21.272], [5.92, 2.181, 24.924], [5.033, 4.578, 19.572], [7.042, 4.048, 16.294], [1.405, 4.269, 15.806], [4.773, 0.43, 24.496], [10.026, 3.93, 24.502], [2.864, 2.764, 16.349], [7.824, 4.549, 18.941], [0.996, 7.43, 23.11], [6.247, 7.432, 23.113], [3.58, 3.715, 20.604], [4.774, 3.93, 24.497], [5.921, 5.68, 24.925], [6.325, 2.225, 18.484], [8.236, 7.42, 20.774], [8.375, 7.449, 18.753], [7.361, 2.182, 23.403], [3.479, 2.179, 24.866], [3.481, 5.682, 24.868], [0.674, 5.68, 24.922], [10.026, 7.43, 24.502], [1.995, 9.17, 16.338], [1.306, 7.204, 20.302], [3.523, 7.426, 22.911], [4.892, 9.828, 20.7], [2.17, 2.228, 21.246], [8.771, 3.929, 22.92], [7.361, 5.681, 23.405], [5.92, 9.183, 24.924], [3.102, 0.427, 20.708], [0.837, 0.454, 19.957], [3.108, 0.207, 18.715], [3.446, 9.89, 17.084], [6.06, 4.01, 18.041], [9.33, 5.332, 16.357], [7.254, 5.898, 15.669], [4.828, 8.654, 16.86], [0.893, 2.017, 16.994], [4.435, 3.702, 16.923], [4.503, 6.101, 12.54], [10.309, 3.642, 16.314], [3.687, 0.952, 16.055], [7.68, 9.317, 21.319], [0.758, 6.85, 18.425], [10.133, 8.537, 20.664], [9.914, 9.558, 17.49], [6.025, 6.052, 17.246], [6.635, 0.998, 15.725], [0.614, 0.283, 14.239], [7.785, 7.588, 16.28], [3.161, 6.45, 16.096]]}, "structure_after_r2SCAN": {"cell_angstrom": [10.5, 10.5, 30.0], "elements": "O O O Si O O Si O O Si Si Si O O Si Si O Si O Si O Si Si Si O O Si O Si O O O Si Si O O Si O O Si O O Si O O O O O O O O O O Si O Si Si O O Si O O O O O O O O Si O O O O Hf Hf O O O O O O O O Hf Hf O O Hf O O O Hf O O O O Hf Hf O O O O Hf O Hf O O O Hf O Hf Hf O O O O O Hf Hf Hf O O O Hf Hf O O Hf O Hf O O O Hf O Hf O O O O Hf O Hf O O Nb Nb O Nb O O O O Nb O O O O Cs O Cs Cs O Cs", "tags": "01101111001111000100001000001101110101111011110100001100111001111000101021211221222121121211111111222211122221221211122112212211122222112112221111111111111111111111", "positions_angstrom": [[9.99, 1.163, 5.272], [6.469, 1.621, 10.638], [5.726, 6.791, 14.468], [6.334, 0.602, 7.062], [10.249, 8.561, 9.225], [7.847, 5.017, 13.868], [8.33, 3.531, 13.529], [0.538, 10.246, 11.047], [8.33, 4.993, 7.765], [7.31, 4.896, 9.029], [1.026, 2.946, 8.77], [4.353, 9.28, 11.212], [8.494, 10.45, 10.422], [0.182, 3.748, 9.91], [10.016, 8.405, 7.653], [2.273, 7.023, 6.882], [2.165, 5.665, 5.984], [8.138, 6.84, 11.161], [5.89, 4.426, 8.348], [10.462, 2.546, 6.061], [2.137, 4.033, 8.054], [7.879, 7.685, 5.839], [4.382, 5.0, 11.289], [8.198, 4.75, 6.148], [9.816, 9.944, 7.152], [5.176, 10.099, 6.51], [4.969, 8.501, 6.732], [7.59, 0.715, 6.044], [5.972, 2.556, 11.867], [7.354, 6.36, 9.775], [8.616, 7.689, 7.276], [4.567, 2.027, 12.49], [9.407, 4.14, 10.85], [9.722, 9.389, 10.512], [2.608, 6.528, 8.407], [8.051, 3.818, 9.997], [9.007, 10.452, 5.827], [3.126, 4.026, 11.634], [4.454, 5.796, 9.884], [6.927, 0.195, 10.04], [1.891, 1.775, 12.138], [3.49, 7.952, 6.288], [5.482, 7.199, 12.955], [9.047, 8.199, 11.383], [9.39, 3.359, 12.264], [2.825, 3.05, 14.222], [8.546, 9.016, 5.075], [9.308, 5.708, 11.278], [6.987, 0.029, 8.427], [0.841, 7.789, 6.931], [8.214, 6.169, 5.305], [1.482, 3.083, 5.701], [4.753, 8.668, 12.679], [3.098, 2.758, 12.694], [6.249, 7.796, 5.994], [5.566, 3.624, 6.949], [3.943, 7.162, 9.191], [6.898, 7.116, 12.157], [1.75, 1.659, 9.507], [2.477, 4.132, 6.469], [10.492, 2.224, 7.644], [7.074, 2.565, 13.057], [5.807, 9.664, 10.596], [3.258, 10.474, 11.042], [5.713, 4.062, 11.312], [5.664, 2.043, 7.262], [4.088, 3.887, 6.321], [4.992, 8.235, 8.321], [1.846, 0.762, 10.869], [6.736, 4.058, 5.901], [3.555, 8.125, 10.408], [9.41, 3.754, 5.718], [3.203, 0.59, 22.771], [0.596, 2.51, 19.248], [1.79, 5.847, 23.256], [10.056, 4.023, 18.182], [2.295, 3.484, 18.759], [8.411, 2.348, 24.736], [8.413, 9.344, 24.737], [5.789, 7.619, 19.793], [0.675, 0.598, 22.971], [5.926, 4.099, 22.971], [0.353, 9.348, 24.783], [6.209, 8.089, 17.828], [9.707, 0.597, 24.363], [6.225, 10.024, 18.31], [2.007, 5.827, 21.079], [1.791, 9.347, 23.256], [7.146, 5.808, 21.252], [8.412, 5.849, 24.738], [8.241, 0.772, 19.416], [8.146, 4.037, 20.687], [9.556, 6.02, 20.324], [9.094, 2.82, 14.799], [9.724, 2.838, 20.604], [4.309, 2.029, 20.44], [4.074, 8.035, 20.742], [6.175, 0.813, 19.846], [8.454, 7.592, 22.779], [3.161, 9.345, 24.729], [8.455, 0.592, 22.78], [0.352, 2.348, 24.784], [9.324, 10.69, 20.841], [2.039, 9.172, 21.172], [9.292, 5.99, 18.306], [5.927, 0.6, 22.971], [3.201, 4.094, 22.773], [0.673, 4.097, 22.968], [4.454, 7.597, 24.358], [2.876, 7.72, 19.29], [7.043, 9.348, 23.264], [1.789, 2.348, 23.256], [7.031, 2.428, 21.137], [5.6, 2.347, 24.784], [4.772, 4.705, 19.442], [6.819, 4.094, 16.196], [1.158, 4.322, 15.693], [4.454, 0.596, 24.356], [9.707, 4.096, 24.362], [2.634, 2.861, 16.261], [7.578, 4.641, 18.818], [0.676, 7.596, 22.97], [5.928, 7.599, 22.973], [3.335, 3.833, 20.471], [4.454, 4.097, 24.357], [5.601, 5.847, 24.785], [6.062, 2.316, 18.41], [7.925, 7.593, 20.656], [8.091, 7.58, 18.649], [7.041, 2.348, 23.263], [3.159, 2.345, 24.727], [3.161, 5.848, 24.728], [0.354, 5.846, 24.783], [9.706, 7.596, 24.362], [1.718, 9.24, 16.276], [0.989, 7.396, 20.197], [3.203, 7.593, 22.772], [4.58, 9.939, 20.604], [1.862, 2.391, 21.083], [8.452, 4.096, 22.78], [7.042, 5.848, 23.265], [5.601, 9.349, 24.784], [2.81, 0.553, 20.569], [0.571, 0.581, 19.8], [2.903, 0.348, 18.574], [3.187, 9.975, 16.957], [5.827, 4.089, 17.949], [9.085, 5.412, 16.275], [7.08, 5.926, 15.594], [4.574, 8.754, 16.691], [0.626, 2.116, 16.944], [4.231, 3.739, 16.804], [4.406, 6.116, 12.428], [10.084, 3.702, 16.275], [3.364, 1.024, 15.894], [7.345, 9.514, 21.165], [0.441, 7.052, 18.319], [9.813, 8.721, 20.552], [9.6, 9.703, 17.359], [5.817, 6.118, 17.147], [6.355, 1.085, 15.659], [0.418, 0.282, 14.166], [7.55, 7.663, 16.176], [2.844, 6.477, 16.456]]}, "run_times": ["melt and quench of 2 cells with the learned potential PET-MAD, 64 runs (164 atoms): 2,175 to 7,073 s each on 4 vCPUs (AMD EPYC, Intel Xeon).", "r²SCAN relaxation, 127 runs (164 atoms): 113 to 1,420 s each on 16 vCPUs (AMD EPYC, Intel Xeon).", "HSE06 single point, 4 runs (164 atoms): 481 to 994 s each on 16 vCPUs (AMD EPYC, Intel Xeon)."]}